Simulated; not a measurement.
{"formula": "V3Mo2Mn", "space_group": "Cmmm", "property": "orbital make-up of the electronic states", "method": {"name": "r²SCAN, with Löwdin's projections of the states", "program": "our DFT code", "known_error": "In our tests on 61 crystals, our DFT code and VASP agreed within 0.05 eV on a centre and 1 point on a share nine times in ten, but another choice of orbitals often changes a share by 10 to 60% of itself, and typically moves a centre by 0.1 eV, or by 0.3 for an early metal's d and 0.7 for a metal's p."}, "notes": ["Our DFT code projects the states on free atoms' orbitals, made orthogonal by Löwdin's method, and our own script averages over energy, so counts and shares are approximate.", "A shell's centre is the mean energy of the middle 80% of its filled states, over all its element's atoms, and its marks are the means around their 10% and 90% points. Its count includes its share of the bonds, so a formally empty shell has one too.", "Energies are from the Fermi level, and states are counted down to −12 eV, or −17 for V 3d and Mo 4d. A shell may have gaps between its marks, so its centre is a mean and needn't be a level. Weight in a distant band can pull a mark far out, and the centre too.", "Densities of states are of both spins, and are converged to about 5%, except beside narrow peaks and in dips. Those at the Fermi level are averaged over about 0.1 eV, so beside a steep edge they take in its tail.", "The rest of the states lies in shells that aren't named, such as most elements' outer s, or in no orbital, as between the atoms. Most metals' empty p shells aren't projected on, so their neighbours' counts and shares take in part of that weight.", "The remaining notes are on the crystal's structure and ground state.", "r²SCAN can give a metal moments that are too large, or that the real one lacks, and can choose the wrong order."], "structure": {"cell": {"a": 4.277, "b": 12.84, "c": 6.087}, "sites": [["V", "4k", 0, 0, 0.2504], ["V", "8n", 0, 0.3327, 0.2512], ["Mo", "2b", 0.5, 0, 0], ["Mo", "2c", 0.5, 0, 0.5], ["Mo", "4i", 0, 0.1669, 0], ["Mn", "4j", 0, 0.1696, 0.5]], "relaxed_in": "r²SCAN", "starting_structure": "a calculated one from the Alexandria database"}, "values": {"filled_shells": {"V 3d": {"electrons_per_atom": 3.9, "centre_eV": -1.8, "lower_mark_eV": -3.6, "upper_mark_eV": -0.5}, "Mo 4d": {"electrons_per_atom": 5.4, "centre_eV": -2.31, "lower_mark_eV": -4.0, "upper_mark_eV": -0.8}, "Mn 3d": {"electrons_per_atom": 5.7, "centre_eV": -2.4, "lower_mark_eV": -3.7, "upper_mark_eV": -0.8}}, "states_at_the_fermi_level_per_eV_per_atom": 0.49, "mean_states_per_eV_per_atom_in_ranges_from_the_fermi_level": {"−1.5 to 0 eV": 1.22, "−0.3 to 0 eV": 0.64, "0 to 0.3 eV": 0.45, "0 to 1.5 eV": 0.84}, "shares_at_the_fermi_level_percent": {"V 3d": 44, "Mo 4d": 21, "Mn 3d": 13, "the rest": 21}, "states_at_the_fermi_level_per_eV_per_atom_of_its_element": {"V 3d": 0.43, "Mo 4d": 0.31, "Mn 3d": 0.4}}, "ground_state": {"method": "r²SCAN", "program": "our DFT code", "energy_above_hull_meV_per_atom": 43, "magnetic_order": "antiferromagnetic"}, "notes_on_the_results": {"notes": ["Within 1.5 eV of the Fermi level the density of states, per eV and atom and averaged over about 0.1 eV, is highest (1.55) at −1.30 eV. Within 1.5 eV of the Fermi level it is lowest (0.43) at +0.25 eV."]}, "run_times": {"this_property": ["Our DFT code, r²SCAN single point with density of states (24 atoms, 243 k-points, 1,536-point k-mesh for the density of states, spin-polarised): 3.0 min on 16 vCPUs (AMD EPYC)."]}}